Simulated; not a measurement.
{"material": "amorphous Zr₀.₆Ta₀.₄O₂.₂ on GaAs", "family": "amorphous insulators on silicon, germanium and other cubic channels", "design": {"channel": "GaAs", "host": "Zr", "guest": "Ta", "share": 0.4, "nitrogen": 0}, "what": "one periodic stack of amorphous Zr₀.₆Ta₀.₄O₂.₂ and GaAs(001), with two interfaces", "formula": "Ga48Ta16Zr24As40O100", "method": "A stack is periodic, with two abrupt interfaces on GaAs(001), and has no native oxide, interlayer, hydrogen or fixed charge. Both of the channel's faces end in Ga. The insulator has just enough extra anions to take the electrons of the faces' cut bonds. The insulator was melted and quenched between the faces by the learned potential PET-MAD, with every mass set to 25 u, under restraints that keep the channel whole, its back bonds free of anions, the anions apart and the film unpolarised. Then r²SCAN relaxed it for up to about eight steps at one k-point, with the channel's inner planes held, and lined up the two sides by the potentials at their atoms. The insulator's edges are medians over 6 cells of the glass alone, which PET-MAD quenched and r²SCAN relaxed. They are from PBE0 with 1/ε∞ of exact exchange, in one snapshot of PET-MAD's zero-point and 300 K vibrations. The channel's edges are HSE06's at r²SCAN's lattice, with the valence edge raised as spin–orbit coupling raises r²SCAN's. The code is our DFT code, but for the channel's lattice and spin–orbit shift and the glass's ε∞, which are VASP's.", "check_against_measurements": {"summary": "This method failed its check, against internal photoemission from one group on 12 channels and photoemission from seven groups on silicon. Between channels, a change in the insulator's conduction edge over the channel's valence edge was 0.68 eV off (root mean square), where 0.5 was allowed and predicting no change gives 0.70. A change of insulator was 0.69 eV off for electrons, against 0.64, and 0.87 for holes, against 0.92. Without silica, both were about twice as far off as predicting no change. Against internal photoemission, the conduction edges of insulators other than silica lay 0.5 eV too low on silicon, on average, and 0.5 eV too high on germanium. Barriers for holes were 0.7 eV too high on average, and Al₂O₃'s and HfO₂'s on silicon 0.9 to 2.3 eV too high. Nine of the alloy channels weren't compared, SiGe among them. The channel's gap, which the barrier for electrons subtracts, is unchecked, as are the density, the permittivity and the bonds.", "properties": {}}, "caveats": ["The potential feels no long-range field, and it sets where the ions near the interface end up, and so the interface's dipole. Melting eight pairs again in r²SCAN moved their mean barriers by up to 0.7 eV, and the standard errors leave that out.", "A stack has a gap if r²SCAN gives it over 0.3 eV at its one k-point. The others are averaged in, and the mean is unsound if they are the majority.", "By our own rule, a cell is partly crystallised if its cations' strongest Bragg peak is over half a perfect crystal's. Glassy ones have 0.15 to 0.4 of it, and some lie between.", "The hybrid's gaps of these glasses can miss those of real films by about 2 eV either way. Silica's is 9.9 eV against a measured 8.9 (Afanas'ev and Stesmans, 2000)."], "this_stack": {"electron_barrier_ev": 0.721, "hole_barrier_ev": 3.535, "r2scan_gap_at_one_k_point_ev": 1.531}, "mean_of_all_stacks": {"electron_barrier_ev": 1.316, "hole_barrier_ev": 2.94, "percent_with_a_gap": 100.0}, "partly_crystallised": false, "strongest_bragg_peak_of_the_cations": 0.253, "mean_atom_of_the_channel_faces": {"bonds_to_insulator_anions": 2.062, "bonds_to_insulator_cations": 0.062, "bonds_along_the_face": 0.0, "share_with_under_four_bonds": 0.0}, "largest_force_left_ev_angstrom": 0.117, "quench_ps": 13.8, "structure_from_learned_potential": {"lattice_angstrom": [[11.336, 0.0, 0.0], [0.0, 11.336, 0.0], [0.0, 0.0, 31.946]], "sites_fractional": [["Ga", 0.0335, 0.0503, 0.4368], ["Ga", 0.2581, 0.2504, 0.44], ["Ga", 0.9964, 0.4825, 0.4429], ["Ga", 0.2643, 0.7853, 0.4471], ["Ga", 0.4761, 0.9901, 0.4477], ["Ga", 0.7714, 0.3006, 0.4469], ["Ga", 0.4569, 0.4608, 0.4424], ["Ga", 0.7361, 0.7544, 0.4451], ["As", 0.1253, 0.3708, 0.3967], ["As", 0.3832, 0.1252, 0.3976], ["As", 0.1245, 0.8841, 0.3979], ["As", 0.3688, 0.6305, 0.4032], ["As", 0.6202, 0.3795, 0.399], ["As", 0.869, 0.1423, 0.4023], ["As", 0.6202, 0.8839, 0.4007], ["As", 0.8725, 0.6275, 0.4031], ["Ga", 0.9991, 0.2516, 0.3539], ["Ga", 0.2537, 0.0021, 0.3543], ["Ga", 0.997, 0.7513, 0.3566], ["Ga", 0.249, 0.5035, 0.3558], ["Ga", 0.5052, 0.2505, 0.3543], ["Ga", 0.7507, 0.0042, 0.3566], ["Ga", 0.5003, 0.7495, 0.3566], ["Ga", 0.7502, 0.5048, 0.3561], ["As", 0.125, 0.125, 0.3105], ["As", 0.375, 0.375, 0.3105], ["As", 0.125, 0.625, 0.3105], ["As", 0.375, 0.875, 0.3105], ["As", 0.625, 0.125, 0.3105], ["As", 0.875, 0.375, 0.3105], ["As", 0.625, 0.625, 0.3105], ["As", 0.875, 0.875, 0.3105], ["Ga", 0.0, 0.0, 0.2662], ["Ga", 0.25, 0.25, 0.2662], ["Ga", 0.0, 0.5, 0.2662], ["Ga", 0.25, 0.75, 0.2662], ["Ga", 0.5, 0.0, 0.2662], ["Ga", 0.75, 0.25, 0.2662], ["Ga", 0.5, 0.5, 0.2662], ["Ga", 0.75, 0.75, 0.2662], ["As", 0.125, 0.375, 0.2218], ["As", 0.375, 0.125, 0.2218], ["As", 0.125, 0.875, 0.2218], ["As", 0.375, 0.625, 0.2218], ["As", 0.625, 0.375, 0.2218], ["As", 0.875, 0.125, 0.2218], ["As", 0.625, 0.875, 0.2218], ["As", 0.875, 0.625, 0.2218], ["Ga", 0.0, 0.25, 0.1774], ["Ga", 0.25, 0.0, 0.1774], ["Ga", 0.0, 0.75, 0.1774], ["Ga", 0.25, 0.5, 0.1774], ["Ga", 0.5, 0.25, 0.1774], ["Ga", 0.75, 0.0, 0.1774], ["Ga", 0.5, 0.75, 0.1774], ["Ga", 0.75, 0.5, 0.1774], ["As", 0.125, 0.125, 0.1331], ["As", 0.375, 0.375, 0.1331], ["As", 0.125, 0.625, 0.1331], ["As", 0.375, 0.875, 0.1331], ["As", 0.625, 0.125, 0.1331], ["As", 0.875, 0.375, 0.1331], ["As", 0.625, 0.625, 0.1331], ["As", 0.875, 0.875, 0.1331], ["Ga", 0.9989, 0.0044, 0.0857], ["Ga", 0.2563, 0.2446, 0.0872], ["Ga", 0.0034, 0.501, 0.0911], ["Ga", 0.2512, 0.7526, 0.086], ["Ga", 0.491, 0.0012, 0.0866], ["Ga", 0.755, 0.2454, 0.0879], ["Ga", 0.5066, 0.4911, 0.0896], ["Ga", 0.7456, 0.7533, 0.0913], ["As", 0.1302, 0.3805, 0.0471], ["As", 0.3672, 0.1215, 0.036], ["As", 0.1187, 0.8795, 0.0355], ["As", 0.3894, 0.6209, 0.0477], ["As", 0.6351, 0.3723, 0.0417], ["As", 0.8852, 0.1397, 0.0412], ["As", 0.6177, 0.8683, 0.0466], ["As", 0.8804, 0.6331, 0.0519], ["Ga", 0.006, 0.3057, 0.9921], ["Ga", 0.1874, 0.0427, 0.9879], ["Ga", 0.9581, 0.7699, 0.9993], ["Ga", 0.2609, 0.4996, 0.0054], ["Ga", 0.5423, 0.2139, 0.0004], ["Ga", 0.7583, 0.9909, 0.01], ["Ga", 0.54, 0.7083, 0.0007], ["Ga", 0.7708, 0.5114, 0.0048], ["O", 0.8776, 0.8621, 0.7161], ["Ta", 0.1287, 0.062, 0.7938], ["O", 0.6391, 0.3691, 0.7453], ["O", 0.6672, 0.9982, 0.7145], ["Ta", 0.8991, 0.9029, 0.5288], ["Zr", 0.4193, 0.7973, 0.8076], ["Ta", 0.0669, 0.7865, 0.5978], ["O", 0.8785, 0.5729, 0.6311], ["O", 0.8976, 0.4346, 0.9769], ["Zr", 0.6068, 0.95, 0.548], ["O", 0.8398, 0.8726, 0.9798], ["Zr", 0.5859, 0.0291, 0.8179], ["O", 0.1697, 0.7908, 0.4961], ["O", 0.1047, 0.3345, 0.853], ["O", 0.8868, 0.7911, 0.579], ["O", 0.0561, 0.7229, 0.7348], ["Ta", 0.3821, 0.8671, 0.6088], ["O", 0.0299, 0.867, 0.6494], ["O", 0.183, 0.6028, 0.967], ["Zr", 0.1279, 0.34, 0.7939], ["O", 0.6378, 0.7475, 0.7261], ["Zr", 0.3614, 0.9074, 0.718], ["O", 0.4319, 0.0726, 0.7055], ["O", 0.2159, 0.2079, 0.6745], ["O", 0.9709, 0.4283, 0.7898], ["Ta", 0.4046, 0.4312, 0.5919], ["Ta", 0.6327, 0.4198, 0.5294], ["Zr", 0.9517, 0.5909, 0.7625], ["O", 0.804, 0.5461, 0.7271], ["O", 0.9519, 0.2003, 0.8885], ["O", 0.3046, 0.6446, 0.8094], ["O", 0.5299, 0.5558, 0.7176], ["Zr", 0.0137, 0.5231, 0.9284], ["O", 0.1818, 0.0741, 0.8494], ["Zr", 0.7616, 0.7551, 0.9303], ["O", 0.5298, 0.5655, 0.5657], ["O", 0.3179, 0.2946, 0.6035], ["O", 0.0584, 0.6571, 0.5603], ["O", 0.1245, 0.652, 0.6352], ["Ta", 0.737, 0.8728, 0.742], ["O", 0.2933, 0.569, 0.7003], ["O", 0.2935, 0.2528, 0.8959], ["O", 0.7383, 0.9356, 0.7979], ["O", 0.2046, 0.9971, 0.7406], ["Zr", 0.579, 0.5594, 0.8583], ["O", 0.3996, 0.7115, 0.6274], ["O", 0.3024, 0.9981, 0.6368], ["O", 0.6797, 0.6381, 0.9818], ["Zr", 0.0543, 0.9028, 0.7101], ["Ta", 0.6185, 0.3298, 0.8046], ["O", 0.9187, 0.3145, 0.6672], ["O", 0.9336, 0.678, 0.95], ["O", 0.4046, 0.3681, 0.7238], ["O", 0.22, 0.8074, 0.6938], ["O", 0.0211, 0.5236, 0.7037], ["Zr", 0.289, 0.9531, 0.8851], ["Ta", 0.3646, 0.5516, 0.7578], ["O", 0.1668, 0.1222, 0.4652], ["Zr", 0.7611, 0.6596, 0.588], ["O", 0.0373, 0.1393, 0.6136], ["Zr", 0.422, 0.3499, 0.9102], ["O", 0.7058, 0.4947, 0.8153], ["O", 0.3978, 0.7289, 0.7448], ["O", 0.7047, 0.4277, 0.6663], ["O", 0.9979, 0.9933, 0.4906], ["Ta", 0.3142, 0.6234, 0.9275], ["O", 0.3518, 0.4574, 0.9572], ["O", 0.4499, 0.8366, 0.5531], ["O", 0.5701, 0.6959, 0.815], ["O", 0.6318, 0.8706, 0.9358], ["O", 0.3376, 0.9219, 0.4697], ["O", 0.8854, 0.3932, 0.4671], ["O", 0.088, 0.3654, 0.9409], ["O", 0.4691, 0.9313, 0.7701], ["O", 0.8231, 0.8215, 0.8761], ["O", 0.7551, 0.5093, 0.5533], ["O", 0.289, 0.5144, 0.565], ["O", 0.5345, 0.997, 0.6046], ["O", 0.6385, 0.0856, 0.8717], ["O", 0.5496, 0.5101, 0.4897], ["O", 0.5436, 0.235, 0.6675], ["O", 0.1799, 0.0226, 0.929], ["Ta", 0.5542, 0.3859, 0.6909], ["O", 0.5532, 0.0182, 0.4971], ["O", 0.225, 0.4694, 0.7699], ["Zr", 0.5832, 0.0601, 0.6635], ["O", 0.5518, 0.3695, 0.8608], ["O", 0.4147, 0.5404, 0.8877], ["O", 0.4907, 0.4901, 0.7919], ["O", 0.0134, 0.9401, 0.7868], ["O", 0.0209, 0.1845, 0.7932], ["O", 0.9829, 0.0724, 0.6991], ["O", 0.8183, 0.713, 0.7825], ["Ta", 0.5114, 0.6844, 0.5233], ["O", 0.6812, 0.6211, 0.899], ["Zr", 0.9135, 0.8229, 0.8261], ["O", 0.6588, 0.7741, 0.5541], ["O", 0.2503, 0.0705, 0.555], ["Zr", 0.9123, 0.3265, 0.8496], ["O", 0.5147, 0.2369, 0.9438], ["O", 0.763, 0.1044, 0.6459], ["O", 0.2322, 0.821, 0.5882], ["Zr", 0.1885, 0.6187, 0.522], ["O", 0.1571, 0.5919, 0.8872], ["O", 0.0644, 0.8324, 0.8656], ["Ta", 0.1667, 0.717, 0.8458], ["O", 0.405, 0.0021, 0.9273], ["O", 0.6625, 0.6855, 0.6386], ["O", 0.4641, 0.9322, 0.8504], ["O", 0.0272, 0.6694, 0.8152], ["O", 0.6877, 0.2958, 0.4982], ["O", 0.107, 0.5377, 0.4793], ["O", 0.4707, 0.4773, 0.6455], ["Zr", 0.6551, 0.5922, 0.7649], ["Zr", 0.5224, 0.6856, 0.6716], ["Zr", 0.573, 0.0317, 0.926], ["Zr", 0.1867, 0.978, 0.5091], ["O", 0.0553, 0.9191, 0.5578], ["O", 0.76, 0.265, 0.8198], ["O", 0.5998, 0.7266, 0.4767], ["O", 0.427, 0.7027, 0.9575], ["O", 0.4818, 0.8729, 0.6701], ["O", 0.6451, 0.0878, 0.9825], ["O", 0.0879, 0.1686, 0.974], ["O", 0.7811, 0.002, 0.5469], ["O", 0.2392, 0.203, 0.7744], ["O", 0.3623, 0.6641, 0.5018], ["Zr", 0.1205, 0.2027, 0.9082], ["O", 0.9074, 0.4695, 0.8839], ["O", 0.8344, 0.8098, 0.4878], ["O", 0.5264, 0.3388, 0.5647], ["O", 0.534, 0.1871, 0.7956], ["O", 0.2899, 0.7692, 0.8931], ["Ta", 0.1525, 0.6458, 0.6904], ["Zr", 0.3259, 0.2084, 0.7187], ["Ta", 0.8646, 0.4739, 0.675], ["O", 0.3559, 0.3557, 0.4661], ["Zr", 0.2213, 0.1436, 0.6127], ["Ta", 0.9204, 0.1517, 0.6546], ["O", 0.2525, 0.8621, 0.8215]]}, "structure_after_r2scan": {"lattice_angstrom": [[11.336, 0.0, 0.0], [0.0, 11.336, 0.0], [0.0, 0.0, 31.946]], "sites_fractional": [["Ga", 0.033, 0.0452, 0.4369], ["Ga", 0.2573, 0.2448, 0.4401], ["Ga", 0.9964, 0.4779, 0.4419], ["Ga", 0.2607, 0.7785, 0.4444], ["Ga", 0.4757, 0.9826, 0.4476], ["Ga", 0.7725, 0.295, 0.4453], ["Ga", 0.4575, 0.4553, 0.4415], ["Ga", 0.737, 0.7462, 0.4437], ["As", 0.1259, 0.3664, 0.3965], ["As", 0.384, 0.1211, 0.3981], ["As", 0.1224, 0.8812, 0.3969], ["As", 0.3695, 0.6261, 0.4031], ["As", 0.6207, 0.3765, 0.3983], ["As", 0.8695, 0.1374, 0.4021], ["As", 0.621, 0.8802, 0.4007], ["As", 0.8739, 0.6234, 0.4021], ["Ga", 0.9979, 0.2493, 0.3537], ["Ga", 0.2531, 0.0011, 0.3541], ["Ga", 0.9956, 0.7489, 0.3557], ["Ga", 0.2482, 0.5013, 0.3557], ["Ga", 0.5033, 0.2486, 0.3541], ["Ga", 0.7495, 0.0018, 0.3562], ["Ga", 0.4998, 0.7478, 0.3564], ["Ga", 0.7496, 0.5029, 0.3555], ["As", 0.125, 0.125, 0.3105], ["As", 0.375, 0.375, 0.3105], ["As", 0.125, 0.625, 0.3105], ["As", 0.375, 0.875, 0.3105], ["As", 0.625, 0.125, 0.3105], ["As", 0.875, 0.375, 0.3105], ["As", 0.625, 0.625, 0.3105], ["As", 0.875, 0.875, 0.3105], ["Ga", 0.0, 0.0, 0.2662], ["Ga", 0.25, 0.25, 0.2662], ["Ga", 0.0, 0.5, 0.2662], ["Ga", 0.25, 0.75, 0.2662], ["Ga", 0.5, 0.0, 0.2662], ["Ga", 0.75, 0.25, 0.2662], ["Ga", 0.5, 0.5, 0.2662], ["Ga", 0.75, 0.75, 0.2662], ["As", 0.125, 0.375, 0.2218], ["As", 0.375, 0.125, 0.2218], ["As", 0.125, 0.875, 0.2218], ["As", 0.375, 0.625, 0.2218], ["As", 0.625, 0.375, 0.2218], ["As", 0.875, 0.125, 0.2218], ["As", 0.625, 0.875, 0.2218], ["As", 0.875, 0.625, 0.2218], ["Ga", 0.0, 0.25, 0.1774], ["Ga", 0.25, 0.0, 0.1774], ["Ga", 0.0, 0.75, 0.1774], ["Ga", 0.25, 0.5, 0.1774], ["Ga", 0.5, 0.25, 0.1774], ["Ga", 0.75, 0.0, 0.1774], ["Ga", 0.5, 0.75, 0.1774], ["Ga", 0.75, 0.5, 0.1774], ["As", 0.125, 0.125, 0.1331], ["As", 0.375, 0.375, 0.1331], ["As", 0.125, 0.625, 0.1331], ["As", 0.375, 0.875, 0.1331], ["As", 0.625, 0.125, 0.1331], ["As", 0.875, 0.375, 0.1331], ["As", 0.625, 0.625, 0.1331], ["As", 0.875, 0.875, 0.1331], ["Ga", 0.0002, 0.0036, 0.0861], ["Ga", 0.2566, 0.2443, 0.0876], ["Ga", 0.003, 0.5011, 0.0913], ["Ga", 0.2499, 0.753, 0.0868], ["Ga", 0.4919, 0.0006, 0.0869], ["Ga", 0.7544, 0.2465, 0.0882], ["Ga", 0.5056, 0.492, 0.09], ["Ga", 0.7453, 0.7534, 0.0914], ["As", 0.1279, 0.3781, 0.0476], ["As", 0.3683, 0.1204, 0.0361], ["As", 0.1184, 0.8762, 0.0361], ["As", 0.3862, 0.6212, 0.0478], ["As", 0.6331, 0.3728, 0.042], ["As", 0.8849, 0.1391, 0.0414], ["As", 0.6173, 0.8677, 0.046], ["As", 0.8794, 0.6327, 0.0518], ["Ga", 0.0025, 0.2977, 0.9939], ["Ga", 0.1915, 0.0379, 0.9904], ["Ga", 0.9565, 0.7687, 0.9994], ["Ga", 0.2572, 0.4982, 0.0066], ["Ga", 0.5434, 0.2131, 0.0012], ["Ga", 0.7599, 0.9891, 0.0099], ["Ga", 0.5343, 0.7087, 0.0008], ["Ga", 0.7679, 0.5105, 0.0056], ["O", 0.877, 0.8453, 0.7142], ["Ta", 0.1364, 0.0428, 0.796], ["O", 0.6349, 0.3679, 0.7475], ["O", 0.6663, 0.9724, 0.7126], ["Ta", 0.9021, 0.8878, 0.5278], ["Zr", 0.4136, 0.7952, 0.8085], ["Ta", 0.0679, 0.768, 0.5973], ["O", 0.8798, 0.5564, 0.6316], ["O", 0.8951, 0.4325, 0.9778], ["Zr", 0.609, 0.9327, 0.5475], ["O", 0.8403, 0.8714, 0.9791], ["Zr", 0.5898, 0.0177, 0.8168], ["O", 0.172, 0.7778, 0.4947], ["O", 0.104, 0.3223, 0.8546], ["O", 0.8901, 0.7753, 0.5787], ["O", 0.0534, 0.7089, 0.7351], ["Ta", 0.3831, 0.8456, 0.6081], ["O", 0.0327, 0.845, 0.6501], ["O", 0.1771, 0.598, 0.9672], ["Zr", 0.128, 0.3219, 0.7958], ["O", 0.6381, 0.7239, 0.7238], ["Zr", 0.3656, 0.8894, 0.7159], ["O", 0.4352, 0.0557, 0.7011], ["O", 0.2078, 0.1848, 0.6735], ["O", 0.9722, 0.4144, 0.7914], ["Ta", 0.4057, 0.4124, 0.5913], ["Ta", 0.6334, 0.4043, 0.529], ["Zr", 0.9519, 0.5775, 0.764], ["O", 0.806, 0.53, 0.7293], ["O", 0.9487, 0.1929, 0.8908], ["O", 0.2949, 0.6443, 0.8108], ["O", 0.5138, 0.54, 0.7191], ["Zr", 0.0089, 0.5178, 0.9314], ["O", 0.1812, 0.0679, 0.8525], ["Zr", 0.7562, 0.75, 0.932], ["O", 0.5302, 0.5465, 0.5652], ["O", 0.3205, 0.2757, 0.6044], ["O", 0.0614, 0.6389, 0.5601], ["O", 0.1284, 0.6339, 0.635], ["Ta", 0.7381, 0.8488, 0.741], ["O", 0.2857, 0.5525, 0.7045], ["O", 0.2911, 0.2442, 0.8994], ["O", 0.7419, 0.9223, 0.7962], ["O", 0.2138, 0.9894, 0.7393], ["Zr", 0.5713, 0.555, 0.8582], ["O", 0.3963, 0.6881, 0.6263], ["O", 0.3032, 0.9781, 0.6354], ["O", 0.6748, 0.6376, 0.9818], ["Zr", 0.055, 0.8889, 0.711], ["Ta", 0.6142, 0.3207, 0.8069], ["O", 0.914, 0.2993, 0.6674], ["O", 0.9281, 0.6741, 0.9502], ["O", 0.4056, 0.3241, 0.7194], ["O", 0.2194, 0.7926, 0.6948], ["O", 0.0194, 0.51, 0.7048], ["Zr", 0.2921, 0.9533, 0.8872], ["Ta", 0.357, 0.5501, 0.7623], ["O", 0.1657, 0.1156, 0.4653], ["Zr", 0.7651, 0.6421, 0.5873], ["O", 0.0369, 0.1219, 0.6122], ["Zr", 0.4171, 0.3467, 0.9121], ["O", 0.6976, 0.4881, 0.8164], ["O", 0.3906, 0.7223, 0.7464], ["O", 0.701, 0.4265, 0.6692], ["O", 0.9988, 0.9825, 0.4904], ["Ta", 0.308, 0.6205, 0.9277], ["O", 0.3469, 0.4565, 0.9575], ["O", 0.4545, 0.8177, 0.5535], ["O", 0.5584, 0.6845, 0.8128], ["O", 0.6339, 0.8734, 0.9363], ["O", 0.3357, 0.9134, 0.468], ["O", 0.8839, 0.39, 0.4658], ["O", 0.0827, 0.3576, 0.9421], ["O", 0.4733, 0.9201, 0.769], ["O", 0.8141, 0.8051, 0.8749], ["O", 0.757, 0.4918, 0.5534], ["O", 0.291, 0.4926, 0.5632], ["O", 0.5385, 0.9784, 0.6047], ["O", 0.6431, 0.0756, 0.8701], ["O", 0.555, 0.499, 0.4891], ["O", 0.5712, 0.2206, 0.6666], ["O", 0.1828, 0.0132, 0.9317], ["Ta", 0.5492, 0.3669, 0.6917], ["O", 0.552, 0.0037, 0.4978], ["O", 0.2271, 0.4537, 0.7738], ["Zr", 0.5921, 0.0443, 0.6618], ["O", 0.5455, 0.3624, 0.8617], ["O", 0.4064, 0.5361, 0.8876], ["O", 0.4794, 0.4749, 0.7931], ["O", 0.0192, 0.9253, 0.783], ["O", 0.0251, 0.1633, 0.7955], ["O", 0.9861, 0.0569, 0.699], ["O", 0.8155, 0.7029, 0.7812], ["Ta", 0.5167, 0.6658, 0.5219], ["O", 0.6684, 0.6197, 0.8994], ["Zr", 0.9034, 0.8173, 0.8256], ["O", 0.6631, 0.7542, 0.5526], ["O", 0.2524, 0.0542, 0.5542], ["Zr", 0.9117, 0.3197, 0.852], ["O", 0.5178, 0.2388, 0.9442], ["O", 0.772, 0.0809, 0.644], ["O", 0.234, 0.8008, 0.5869], ["Zr", 0.1929, 0.6061, 0.5211], ["O", 0.1506, 0.5947, 0.8883], ["O", 0.053, 0.8347, 0.8646], ["Ta", 0.1574, 0.7191, 0.8472], ["O", 0.412, 0.0069, 0.9266], ["O", 0.6617, 0.6686, 0.6364], ["O", 0.4621, 0.9279, 0.8492], ["O", 0.0221, 0.6644, 0.8158], ["O", 0.6891, 0.2841, 0.4964], ["O", 0.1108, 0.5293, 0.4778], ["O", 0.4717, 0.4591, 0.6457], ["Zr", 0.65, 0.571, 0.7629], ["Zr", 0.5219, 0.6609, 0.6691], ["Zr", 0.5797, 0.0357, 0.9266], ["Zr", 0.1872, 0.9659, 0.5076], ["O", 0.0591, 0.8995, 0.5566], ["O", 0.7587, 0.2622, 0.8215], ["O", 0.6006, 0.7158, 0.475], ["O", 0.4201, 0.7023, 0.9569], ["O", 0.4799, 0.8465, 0.6683], ["O", 0.65, 0.0912, 0.9827], ["O", 0.091, 0.1623, 0.9758], ["O", 0.7821, 0.9849, 0.5453], ["O", 0.2415, 0.185, 0.7778], ["O", 0.3663, 0.6498, 0.5021], ["Zr", 0.118, 0.1943, 0.9109], ["O", 0.9075, 0.4644, 0.8848], ["O", 0.839, 0.7948, 0.4868], ["O", 0.5249, 0.3207, 0.5631], ["O", 0.5376, 0.1757, 0.7951], ["O", 0.2862, 0.7685, 0.8918], ["Ta", 0.1491, 0.6314, 0.6908], ["Zr", 0.3141, 0.1736, 0.7189], ["Ta", 0.8628, 0.4587, 0.6759], ["O", 0.3571, 0.3505, 0.4653], ["Zr", 0.2219, 0.1247, 0.6118], ["Ta", 0.9247, 0.1359, 0.6543], ["O", 0.2443, 0.8652, 0.8204]]}, "definitions": "The barrier for holes is the channel's valence edge less the insulator's, and that for electrons is the insulator's conduction edge less the channel's. By our own rule, the glass's valence edge passes over one filled level for every 20 anions, which in oxides usually puts it 0.2 to 0.7 eV under the highest, and with nitrogen can put it further. Its conduction edge passes over up to as many empty levels that are spread over fewer than ten atoms.", "run_times": ["r²SCAN and HSE06 on the channel's crystal in our DFT code (8 atoms): 46 s on 16 vCPUs (Intel Xeon).", "melt, quench and vibrations of the glass with PET-MAD, 6 runs (96 atoms): 2,016 to 2,925 s each on 4 vCPUs (AMD EPYC).", "r²SCAN relaxation of the glass in our DFT code, 6 runs (96 atoms): 234 to 653 s each on 16 vCPUs (AMD EPYC, Intel Xeon).", "levels of the glass in our DFT code, once with HSE06 and twice with dielectric-dependent PBE0, 6 runs (96 atoms): 194 to 673 s each on 16 vCPUs (AMD EPYC, Intel Xeon).", "melt and quench of the insulator on the channel with PET-MAD, 10 runs (228 atoms): 960 to 3,645 s each on 16 vCPUs (AMD EPYC).", "r²SCAN relaxation of the stack in our DFT code, 10 runs (228 atoms): 246 to 506 s each on 16 vCPUs (AMD EPYC, Intel Xeon)."]}